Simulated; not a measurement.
{"formula": "CaZnSi2O6", "space_group": "C2/c", "property": "surface energy and band edges", "of": {"face": "(1 1 -1)", "termination": "Si, with 2 O at 0.38 Å beneath it as cut"}, "method": {"name": "r²SCAN on a slab, with HSE06 for the band edges that are marked so", "program": "dft", "known_error": "In our tests on ten faces, ionisation energies were on average 0.4 eV off in HSE06 and 0.8 in r²SCAN, and up to 1.1 and 1.7 too low (MgO), and seven faces' affinities 0.3 and 0.4 eV off on average, and up to 0.9 and 1.2; the surface energy is untested."}, "notes": ["The band edges are the crystal's own, and leave out the face's states in the gap.", "The cut breaks 8.0 Zn–O (2.07 Å), 4.0 Ca–O (2.74 Å) and 4.0 Si–O (1.67 Å) bonds per nm², for the two new faces together.", "The slab is bare and stoichiometric. A learned potential (PET-OMat) chose its cut and starting positions, from which r²SCAN relaxed it, with its middle held. A reconstruction may have been missed.", "The remaining notes are on the crystal's structure and ground state.", "The gap in r²SCAN is typically 20 to 30% too narrow, by our tests."], "caution": "Some of these results are doubtful; see the notes after them.", "values": {"surface_energy_J_per_m2": 1.11, "ionisation_energy_eV": 7.01, "electron_affinity_eV": 2.03, "ionisation_energy_hse06_eV": 7.86, "electron_affinity_hse06_eV": 1.68, "gap_at_face_eV": 4.23, "filled_surface_states_above_valence_top_eV": 0.19, "empty_surface_states_below_conduction_bottom_eV": 0.56, "tensile_surface_stress_averaged_over_directions_N_per_m": -1.5, "outer_atoms_move_out_from_slab_middle_A": {"Si": -1.05}}, "structure": {"cell": {"a": 9.815, "b": 8.95, "c": 5.256, "beta": 105.93}, "sites": [["Ca", "4e", 0, 0.2009, 0.25], ["Zn", "4e", 0, 0.5943, 0.25], ["Si", "8f", 0.2136, 0.0927, 0.7699], ["O", "8f", 0.1164, 0.4111, 0.1439], ["O", "8f", 0.1396, 0.2492, 0.6775], ["O", "8f", 0.1499, 0.0186, 0.005]], "relaxed_in": "r²SCAN", "starting_structure": "a measured one from the Crystallography Open Database", "slab": {"atoms": 100, "thickness_A": 22.1, "surface_cell": {"a": 6.64, "b": 7.59, "gamma": 93.4}}}, "ground_state": {"method": "r²SCAN", "program": "dft", "energy_above_hull_meV_per_atom": 10, "magnetic_order": "none"}, "notes_on_the_results": {"notes": ["Relaxing forms new Si–O bonds of 1.77 Å in place of severed ones.", "It moves Si atoms by up to 1.1 Å, so the values are of a face that has rearranged, and may no longer end as it was cut.", "The surface stress isn't converged with thickness: a thinner slab gives -1.8 N/m.", "Another cut of this face gives 1.12 J/m²."]}, "run_times": {"this_property": ["The learned potential PET-OMat, first guess at the structure, which DFT may not use (20 atoms): 15 s on 4 vCPUs (AMD EPYC).", "The learned potential PET-OMat, screening and relaxations of candidate slabs, 4 runs: from 5.1 min (at most 128 atoms, 1 face) to 17 min (at most 128 atoms, 14 faces) on 16 vCPUs (AMD EPYC), summing to 34 min.", "r²SCAN relaxation in a fixed cell, 10 runs (cell with vacuum): from 18 s (40 atoms, 12 k-points, 6 steps) to 64 s (100 atoms, 9 k-points, 8 steps) on 16 vCPUs, summing to 6.3 min.", "r²SCAN single point, 13 runs (cell with vacuum): from 10 s (60 atoms, 6 k-points) to 2.1 min (100 atoms, 12 k-points) on 16 vCPUs, summing to 7.0 min.", "r²SCAN single point, 5 runs: from 20 s (20 atoms, 4×4×4 k-mesh) to 32 s (40 atoms, 6 k-points, cell with vacuum) on 4 vCPUs (AMD EPYC), summing to 2.0 min.", "r²SCAN single point with band energies, 5 runs (cell with vacuum): from 48 s (60 atoms, 16 k-points, bands at 29 k-points) to 2.0 min (100 atoms, 12 k-points, bands at 20 k-points) on 16 vCPUs (AMD EPYC), summing to 7.1 min.", "r²SCAN single point with band energies, 2 runs (20 atoms, bands at 1 k-point): 9 s (30 k-points) and 11 s (36 k-points) on 4 vCPUs (AMD EPYC).", "HSE06 single point with band energies (20 atoms, 30 k-points, bands at 2 k-points): 20 s on 16 vCPUs (AMD EPYC).", "HSE06 single point, 5 runs (cell with vacuum): from 4.0 min (40 atoms, 6 k-points) to 16 min (60 atoms, 4 k-points) on 16 vCPUs (AMD EPYC), summing to 44 min.", "Together these used 27 vCPU-hours.", "These runs were for 5 cuts of its faces together."]}}